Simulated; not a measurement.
{"formula": "Co2PdPt9", "space_group": "P4/mmm", "property": "plasma frequency and Fermi velocity", "method": {"name": "r²SCAN", "program": "The DFT code and BoltzTraP2 26.3.1", "known_error": "In our tests on 28 metals, its plasma frequencies missed the measured ones by 13% in the median and were mostly too high, most of all in the magnets Fe and FeSn, at 1.7 and 2.6 times the measured."}, "notes": ["BoltzTraP2 interpolated the bands from 5100 irreducible k-points. The sums over the Fermi surface are at 300 K, without spin–orbit coupling. The plasma frequency is Drude's, unscreened. All electrons are taken to have one mean free path λ, which isn't calculated. Correlations that make electrons heavier are left out.", "These are the figures of the magnetic order that is given, and can change much with that order.", "The remaining notes are on the crystal's structure and ground state.", "r²SCAN can give a metal moments that are too large, or that the real one lacks, and can choose the wrong order."], "values": {"plasma_frequency_eV": 5.02, "rms_fermi_velocity_1e5_m_per_s": 4.04, "resistivity_times_mean_free_path_1e-16_ohm_m2": 8.94, "lowest_plasma_frequency_eV": 4.3, "highest_plasma_frequency_eV": 5.34, "resistivity_times_mean_free_path_along_best_axis_1e-16_ohm_m2": 8.03, "resistivity_times_mean_free_path_along_worst_axis_1e-16_ohm_m2": 11.6, "spin_polarisation_of_current_percent": 0}, "structure": {"cell": {"a": 3.888, "c": 11.68}, "sites": [["Co", "2g", 0, 0, 0.3334], ["Pd", "1a", 0, 0, 0], ["Pt", "1c", 0.5, 0.5, 0], ["Pt", "2e", 0, 0.5, 0.5], ["Pt", "2h", 0.5, 0.5, 0.3364], ["Pt", "4i", 0, 0.5, 0.1728]], "relaxed_in": "r²SCAN", "starting_structure": "a calculated one from the Alexandria database"}, "ground_state": {"method": "r²SCAN", "program": "dft", "energy_above_hull_meV_per_atom": 0, "magnetic_order": "ferromagnetic"}, "notes_on_the_results": {"notes": ["The plasma frequency is 5.34 eV in the ab plane and 4.30 along c, with a root mean square of 5.02.", "The resistivity times λ is 8.03 × 10⁻¹⁶ Ω m² in the ab plane and 11.6 along c, with a harmonic mean of 8.94.", "The mean plasma frequency is 3.54 eV for the majority spin and 3.55 eV for the minority spin, which add in squares. In these sums the two spins have 0.40 and 0.46 states per eV and atom, with root-mean-square velocities of 4.18 and 3.91 × 10⁵ m/s. With one relaxation time, the current's spin polarisation is 0%."]}, "run_times": {"this_property": ["r²SCAN single point with band energies, 33 runs (12 atoms, 486 k-points, spin-polarised): from 20 s (bands at 56 k-points) to 83 s (bands at 306 k-points) on 16 vCPUs (AMD EPYC), summing to 26 min.", "BoltzTraP2, band interpolation and Boltzmann transport, 5 runs (12 atoms): from 12 s (28 bands, 56 irreducible k-points) to 49 s (28 bands, 1,836 irreducible k-points) on 4 vCPUs (AMD EPYC), summing to 1.8 min.", "BoltzTraP2, band interpolation and Boltzmann transport (12 atoms, 28 bands, 5,100 irreducible k-points): 2.1 min on 32 vCPUs (AMD EPYC).", "Together these used 8.3 vCPU-hours."]}}